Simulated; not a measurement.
{"formula": "HgSnSe", "space_group": "Cmme", "property": "Raman spectrum", "method": {"name": "harmonic modes at Γ, from force constants by displacements in r²SCAN+rVV10", "program": "The DFT code, with our own scripts for the modes and their symmetries", "known_error": "In our tests on 8 metals, half of 23 measured Raman lines were met within 2.1%, but three were 13 to 15% off; none of those crystals had an imaginary mode at Γ."}, "notes": ["Only a few kinds of bond are examined in naming a mode's motion, so it may also stretch others.", "The lines' areas aren't calculated.", "The k-points can move a metal's low modes far: in our tests a denser mesh raised one by half in one metal, and made a large imaginary one real in another.", "The values leave out spin–orbit coupling."], "caution": "Some of these results are doubtful; see the notes after them.", "values": {"lines_allowed_by_symmetry": 6, "strongest_line_cm-1": null, "strongest_line_percent_of_area": null, "strongest_line_efficiency_1e-9_per_cm_per_sr": null, "total_efficiency_1e-9_per_cm_per_sr": null, "lines": [{"frequency_cm-1": 21, "symmetry": "B3g", "kinetic_energy_and_motion": "Sn 100%; stretches Sn–Se"}, {"frequency_cm-1": 33, "symmetry": "B2g", "kinetic_energy_and_motion": "Sn 99%"}, {"frequency_cm-1": 76, "symmetry": "Ag", "kinetic_energy_and_motion": "Sn 60%, Se 40%"}, {"frequency_cm-1": 85, "symmetry": "B3g", "kinetic_energy_and_motion": "Se 100%; stretches Sn–Se"}, {"frequency_cm-1": 98, "symmetry": "B2g", "kinetic_energy_and_motion": "Se 99%; stretches Sn–Se"}, {"frequency_cm-1": 140, "symmetry": "Ag", "kinetic_energy_and_motion": "Se 60%, Sn 40%; stretches Sn–Se"}], "optical_modes_by_where_symmetry_allows_them": {"Raman": "2Ag + 2B2g + 2B3g", "infrared": "3B1u + 3B2u + 2B3u", "neither Raman nor infrared": "Au"}}, "structure": {"cell": {"a": 5.913, "b": 6.014, "c": 8.958}, "sites": [["Hg", "4c", 0, 0, 0], ["Sn", "4g", 0, 0.25, 0.3358], ["Se", "4g", 0, 0.25, 0.6445]], "relaxed_in": "r²SCAN+rVV10", "starting_structure": "a calculated one from the Alexandria database"}, "ground_state": {"method": "r²SCAN+rVV10", "program": "dft", "energy_above_hull_meV_per_atom": 43, "magnetic_order": "none"}, "notes_on_the_results": {"notes": ["In r²SCAN+rVV10 the crystal has no gap, so any laser would be in resonance.", "An imaginary frequency means that in r²SCAN+rVV10 the crystal would distort along that vibration. Moving the atoms along the vibration at 50i cm⁻¹ would lower the space group to Aem2.", "An imaginary mode, B2u at 50i cm⁻¹, isn't Raman-active, and so isn't among the lines.", "Its harmonic spectrum, by frozen waves, has a mode of 50i cm⁻¹ at Γ, so the crystal may distort at 0 K, and all of this is for the undistorted structure.", "The remaining notes are on the crystal's structure and ground state.", "The crystal's relaxation began in space group C2/m with 6 atoms in the primitive cell, and ended within 0.03 Å of the higher symmetry of space group Cmme."]}, "run_times": {"this_property": ["r²SCAN+rVV10 finite-difference Γ-point phonons with their ground state (6 atoms, 588 k-points): 2.5 min on 16 vCPUs (AMD EPYC)."]}}